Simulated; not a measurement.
{"material": "ScAl₃ on c-BN(001)", "family": "contacts to nitride semiconductors", "design": {"semiconductor": "c-BN", "face": "(001)", "contact": "ScAl3"}, "name": "ScAl₃ on c-BN(001)", "semiconductor": "c-BN", "semiconductor_face": "(001)", "contact": "ScAl3", "contact_structure": "Cu₃Au type", "contact_space_group": "Pm-3m", "spin": "none, so any magnetic order is left out", "terminating_element": null, "segregated_element": null, "method": "Periodic cells of alternating semiconductor and contact, each with two interfaces and its own orientation of the contact, which takes the strain. The learned potential PET-MAD chose each cell's endings and arrangement. Our DFT code then relaxed all but the semiconductor's middle in r²SCAN (PAW, 480 eV). A barrier joins r²SCAN's Fermi level to the bulk's HSE06 band edges through the electrostatic potential in that middle, with spin–orbit coupling in the valence edge. It and the interface energy are means of the cell's two interfaces. The interface energy is against the bulk semiconductor and the strained contact, whose strain energy is the learned potential's, at the chemical potentials given, which are in the middle of any range that is left free, and against the pure element for any added atoms. That with no reservoir has each cell at the potentials that favour it least, of those that the two crystals allow. A relaxation has settled once its forces are under 0.12 eV/Å and the next step promises under 0.03 eV, or once they are under 0.35 eV/Å and two steps have gained under 0.03 eV.", "check_against_measurements": {"summary": "This method failed its comparison with measurements on such contacts. Against published electron barriers of 13 contacts on GaN and AlN, it was 1.16 eV off (root mean square), though studies of n-type and p-type layers differ by more than that among themselves. Within one study, the difference between two contacts was 1.00 eV off, which is worse than the 0.42 eV of predicting none. AlGaN₂, BN, most compounds and interface energies are unchecked. That comparison came before the search was made to favour stoichiometric faces, and a rerun of most of its cases was still worse than predicting none. The calculated gaps of GaN and AlN are 3.15 and 5.61 eV, against a measured 3.43 (Liu et al., MRS Proceedings) and 6.02 (Physical Review B 82, 075208, 2010). So these values are this method's, and aren't known to be a real contact's.", "properties": {}}, "notes": ["with one cell, the barrier is that of the arrangement found, and another search could give a different one", "every interface is clean and at 0 K; the search lets the outer 3 to 4 Å of each crystal mix, which for a reactive metal can take up most or all of the contact, as that may be only 11 Å thick", "the search is short and can miss the lowest arrangement, and the barriers have no image lowering or band bending", "the k-mesh is shifted to leave out the zone's centre, so states at a band's very edge aren't sampled; a negative barrier means that the Fermi level lies in the band, and its size is rough", "VASP supplied the band edges' small steps from the k-mesh to the true extrema, and the spin–orbit shift", "in choosing the cells, any more or less N than a stoichiometric face has was priced at whichever end of the semiconductor's range of chemical potentials favours it least"], "caution": "Some of these results are doubtful; see the notes after them.", "electron_barrier_eV": 2.9, "hole_barrier_eV": 2.88, "hse06_band_gap_eV": 5.78, "interface_energy_J_per_m2": 2.39, "interface_energy_with_no_reservoir_J_per_m2": 3.69, "values_are": "means over the cells", "cells_without_a_result": 0, "barrier_standard_error_eV": 0.27, "barrier_standard_error_is": "from the 0.27 eV by which such a contact's cells usually scatter", "chemical_potentials_against_the_elements_eV": {"B": -1.32, "N": -1.32, "Sc": -0.98, "Al": -0.33}, "cells": [{"contact_face": "(100)", "contact_strains_percent": [-1.1, -1.1], "area_angstrom2": 32.6, "formula": "Al20B45N48Sc8", "electron_barrier_eV": 2.9, "hole_barrier_eV": 2.88, "interface_energy_J_per_m2": 2.39, "k_mesh": [6, 6, 1], "largest_force_eV_per_angstrom": 0.197, "relaxation_settled": true, "thickest_mixed_layer_angstrom": 0.0, "contact_atoms": 28, "contact_atoms_over_3.6_angstrom_from_the_semiconductors": 17, "structure_from_the_learned_potential": {"lattice_angstrom": [[2.555, 5.11, 0.0], [-5.11, 2.555, 0.0], [2.74, 0.126, 31.771]], "species": ["Al", "Al", "Al", "Al", "Al", "Al", "Sc", "Sc", "N", "N", "N", "N", "B", "B", "B", "B", "B", "N", "N", "N", "N", "N", "B", "B", "B", "B", "B", "N", "N", "N", "N", "N", "B", "B", "B", "B", "B", "N", "N", "N", "N", "N", "B", "B", "B", "B", "B", "N", "N", "N", "N", "N", "B", "B", "B", "B", "B", "N", "N", "N", "N", "N", "B", "B", "B", "B", "B", "N", "N", "N", "N", "N", "B", "B", "B", "B", "B", "N", "N", "N", "N", "N", "B", "B", "B", "B", "B", "N", "N", "N", "N", "N", "B", "B", "B", "B", "B", "N", "N", "N", "N", "Sc", "Al", "Sc", "Al", "Al", "Al", "Al", "Al", "Sc", "Sc", "Al", "Al", "Al", "Al", "Al", "Al", "Sc", "Sc", "Al", "Al"], "cartesian_positions_angstrom": [[-0.674, 4.606, -11.714], [-4.506, 3.563, -11.652], [-2.002, 2.115, -11.624], [-3.148, 6.054, -11.532], [-1.152, 6.372, -9.611], [0.054, 3.287, -9.446], [-2.707, 3.901, -9.438], [-0.905, 0.525, -9.252], [-0.305, 5.023, -8.628], [-3.96, 2.499, -8.168], [-1.263, 2.474, -8.173], [1.279, 2.667, -8.096], [-2.59, 2.508, -7.308], [-0.037, 2.548, -7.207], [0.272, 5.1, -7.242], [-5.167, 2.541, -7.15], [-2.862, 5.151, -7.05], [-2.56, 3.848, -6.372], [0.013, 6.377, -6.348], [0.014, 3.842, -6.323], [0.008, 1.284, -6.281], [-2.548, 6.368, -6.284], [-1.276, 3.846, -5.431], [-1.279, 1.298, -5.407], [-1.26, 6.363, -5.412], [-3.847, 3.822, -5.381], [1.26, 3.834, -5.363], [-1.284, 2.565, -4.522], [-1.276, 5.102, -4.516], [-3.823, 2.543, -4.518], [1.273, 5.123, -4.51], [1.275, 2.551, -4.497], [0.001, 5.112, -3.599], [-2.551, 2.559, -3.611], [-2.554, 5.107, -3.601], [0.0, 0.001, -3.606], [-0.008, 2.553, -3.604], [0.0, 6.387, -2.71], [-2.555, 3.832, -2.71], [-2.555, 6.387, -2.71], [0.0, 1.278, -2.71], [0.0, 3.832, -2.71], [1.278, 3.832, -1.807], [-1.278, 1.278, -1.807], [-1.278, 3.832, -1.807], [-1.278, 6.387, -1.807], [-3.832, 3.832, -1.807], [1.278, 5.11, -0.903], [-1.278, 2.555, -0.903], [-1.278, 5.11, -0.903], [-3.832, 2.555, -0.903], [-3.832, 5.11, -0.903], [-2.555, 5.11, 0.0], [0.0, 0.0, 0.0], [0.0, 2.555, 0.0], [0.0, 5.11, 0.0], [-2.555, 2.555, 0.0], [-2.555, 6.387, 0.903], [0.0, 1.278, 0.903], [0.0, 3.832, 0.903], [0.0, 6.387, 0.903], [-2.555, 3.832, 0.903], [-1.278, 3.832, 1.807], [-1.278, 6.387, 1.807], [-3.832, 3.832, 1.807], [1.278, 3.832, 1.807], [-1.278, 1.278, 1.807], [-1.278, 5.11, 2.71], [-3.832, 2.555, 2.71], [-3.832, 5.11, 2.71], [1.278, 5.11, 2.71], [-1.278, 2.555, 2.71], [-0.0, 2.552, 3.601], [0.003, 5.107, 3.595], [-2.554, 2.56, 3.594], [-2.554, 5.116, 3.598], [-0.001, -0.001, 3.606], [-2.557, 1.281, 4.508], [0.004, 3.828, 4.508], [-2.558, 3.84, 4.504], [-2.551, 6.384, 4.521], [-0.009, 1.274, 4.521], [-1.276, 3.834, 5.358], [-1.269, 6.401, 5.4], [1.284, 3.81, 5.398], [-1.286, 1.275, 5.404], [-3.845, 3.858, 5.396], [-1.25, 5.122, 6.304], [-1.298, 2.554, 6.317], [1.278, 5.111, 6.327], [-3.841, 2.56, 6.33], [1.272, 2.558, 6.344], [0.025, 4.83, 7.032], [-2.569, 2.853, 7.043], [-2.544, 5.13, 7.246], [-0.041, 2.524, 7.318], [2.537, 5.129, 7.329], [-2.584, 3.82, 8.076], [0.025, 3.884, 8.114], [-2.384, 6.381, 8.181], [-0.161, 1.284, 8.196], [-1.339, 4.863, 9.404], [1.326, 3.778, 9.494], [-3.788, 2.95, 9.625], [-1.217, 1.545, 9.826], [0.855, 2.331, 11.717], [2.041, 4.881, 11.823], [-1.778, 3.511, 11.831], [-0.59, 6.118, 11.859], [-3.705, 2.951, 13.924], [0.147, 4.188, 13.9], [-2.407, 5.483, 13.934], [-1.153, 1.652, 13.846], [0.781, 2.288, 15.979], [-0.495, 6.123, 15.974], [-1.77, 3.559, 15.966], [2.056, 4.852, 15.974], [-3.669, 2.919, 18.044], [0.127, 4.211, 18.026], [-2.417, 5.485, 18.018], [-1.122, 1.646, 18.086]]}, "structure_relaxed_in_r2scan": {"lattice_angstrom": [[2.555, 5.11, 0.0], [-5.11, 2.555, 0.0], [2.698, 0.199, 31.59]], "species": ["Al", "Al", "Al", "Al", "Al", "Al", "Sc", "Sc", "N", "N", "N", "N", "B", "B", "B", "B", "B", "N", "N", "N", "N", "N", "B", "B", "B", "B", "B", "N", "N", "N", "N", "N", "B", "B", "B", "B", "B", "N", "N", "N", "N", "N", "B", "B", "B", "B", "B", "N", "N", "N", "N", "N", "B", "B", "B", "B", "B", "N", "N", "N", "N", "N", "B", "B", "B", "B", "B", "N", "N", "N", "N", "N", "B", "B", "B", "B", "B", "N", "N", "N", "N", "N", "B", "B", "B", "B", "B", "N", "N", "N", "N", "N", "B", "B", "B", "B", "B", "N", "N", "N", "N", "Sc", "Al", "Sc", "Al", "Al", "Al", "Al", "Al", "Sc", "Sc", "Al", "Al", "Al", "Al", "Al", "Al", "Sc", "Sc", "Al", "Al"], "cartesian_positions_angstrom": [[-0.79, 4.598, -11.723], [-4.601, 3.479, -11.678], [-2.063, 2.064, -11.649], [-3.275, 6.031, -11.565], [-1.165, 6.34, -9.645], [-0.023, 3.338, -9.424], [-2.837, 3.904, -9.524], [-0.907, 0.531, -9.244], [-0.297, 5.05, -8.604], [-3.973, 2.49, -8.199], [-1.268, 2.486, -8.184], [1.271, 2.651, -8.118], [-2.582, 2.505, -7.33], [-0.035, 2.541, -7.216], [0.252, 5.1, -7.23], [-5.16, 2.544, -7.161], [-2.862, 5.148, -7.076], [-2.559, 3.847, -6.38], [0.012, 6.38, -6.354], [0.018, 3.836, -6.317], [0.003, 1.279, -6.283], [-2.555, 6.372, -6.293], [-1.271, 3.852, -5.447], [-1.282, 1.294, -5.418], [-1.259, 6.363, -5.435], [-3.849, 3.82, -5.406], [1.257, 3.831, -5.376], [-1.279, 2.568, -4.522], [-1.28, 5.107, -4.519], [-3.822, 2.543, -4.524], [1.274, 5.116, -4.505], [1.278, 2.548, -4.504], [-0.004, 5.11, -3.611], [-2.552, 2.557, -3.618], [-2.556, 5.108, -3.608], [0.003, -0.001, -3.614], [-0.001, 2.556, -3.61], [0.0, 6.387, -2.71], [-2.555, 3.832, -2.71], [-2.555, 6.387, -2.71], [0.0, 1.278, -2.71], [0.0, 3.832, -2.71], [1.278, 3.832, -1.807], [-1.278, 1.278, -1.807], [-1.278, 3.832, -1.807], [-1.278, 6.387, -1.807], [-3.832, 3.832, -1.807], [1.278, 5.11, -0.903], [-1.278, 2.555, -0.903], [-1.278, 5.11, -0.903], [-3.832, 2.555, -0.903], [-3.832, 5.11, -0.903], [-2.555, 5.11, 0.0], [0.0, 0.0, 0.0], [0.0, 2.555, 0.0], [0.0, 5.11, 0.0], [-2.555, 2.555, 0.0], [-2.555, 6.387, 0.903], [0.0, 1.278, 0.903], [0.0, 3.832, 0.903], [0.0, 6.387, 0.903], [-2.555, 3.832, 0.903], [-1.278, 3.832, 1.807], [-1.278, 6.387, 1.807], [-3.832, 3.832, 1.807], [1.278, 3.832, 1.807], [-1.278, 1.278, 1.807], [-1.278, 5.11, 2.71], [-3.832, 2.555, 2.71], [-3.832, 5.11, 2.71], [1.278, 5.11, 2.71], [-1.278, 2.555, 2.71], [-0.0, 2.55, 3.609], [0.0, 5.108, 3.612], [-2.555, 2.551, 3.613], [-2.554, 5.114, 3.612], [-0.0, 0.0, 3.615], [-2.555, 1.275, 4.514], [-0.004, 3.824, 4.507], [-2.555, 3.834, 4.508], [-2.547, 6.389, 4.516], [-0.001, 1.277, 4.516], [-1.278, 3.83, 5.4], [-1.268, 6.394, 5.427], [1.28, 3.81, 5.408], [-1.281, 1.273, 5.42], [-3.837, 3.845, 5.419], [-1.257, 5.116, 6.312], [-1.291, 2.546, 6.318], [1.28, 5.103, 6.316], [-3.833, 2.557, 6.33], [1.271, 2.556, 6.316], [0.029, 4.924, 7.107], [-2.554, 2.743, 7.137], [-2.564, 5.127, 7.233], [-0.023, 2.527, 7.283], [2.543, 5.12, 7.297], [-2.577, 3.848, 8.07], [0.018, 3.842, 8.097], [-2.431, 6.383, 8.167], [-0.117, 1.283, 8.15], [-1.278, 4.9, 9.304], [1.309, 3.664, 9.431], [-3.812, 2.934, 9.508], [-1.337, 1.504, 9.592], [0.673, 2.334, 11.639], [1.881, 4.92, 11.693], [-1.886, 3.534, 11.724], [-0.679, 6.168, 11.779], [-3.834, 2.981, 13.796], [0.027, 4.236, 13.783], [-2.538, 5.523, 13.727], [-1.274, 1.698, 13.662], [0.638, 2.328, 15.798], [-0.618, 6.165, 15.812], [-1.901, 3.598, 15.8], [1.916, 4.892, 15.795], [-3.825, 2.949, 17.827], [-0.013, 4.252, 17.833], [-2.563, 5.52, 17.885], [-1.276, 1.685, 17.946]]}}], "notes_on_the_results": {"notes": ["in cell 1 the two interfaces together hold much more N than the semiconductor's formula gives, as the search could add and remove atoms; a real contact with less N to draw on could have another barrier", "the search could add or remove atoms at the chemical potentials given, as if from a reservoir, and the interface energy includes what that gained; had the two crystals been their only source, with pure elements left over, the same cells would give 3.69 J/m², or less if those elements reacted in turn"]}, "run_times": ["structure search with the learned potential PET-MAD (121 atoms): 593 s on 16 vCPUs (Intel Xeon).", "r²SCAN relaxation in our DFT code (121 atoms): 116 s on 16 vCPUs (AMD EPYC).", "r²SCAN single point in our DFT code (121 atoms): 249 s on 16 vCPUs (Intel Xeon)."]}